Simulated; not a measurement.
{"formula": "Ca3Ag9Al2", "space_group": "Immm", "property": "orbital make-up of the electronic states", "method": {"name": "r²SCAN, with Löwdin's projections of the states", "program": "our DFT code", "known_error": "In our tests on 61 crystals, our DFT code and VASP agreed within 0.05 eV on a centre and 1 point on a share nine times in ten, but another choice of orbitals often changes a share by 10 to 60% of itself, and typically moves a centre by 0.1 eV, or by 0.3 for an early metal's d and 0.7 for a metal's p."}, "notes": ["Our DFT code projects the states on free atoms' orbitals, made orthogonal by Löwdin's method, and our own script averages over energy, so counts and shares are approximate.", "A shell's centre is the mean energy of the middle 80% of its filled states, over all its element's atoms, and its marks are the means around their 10% and 90% points. Its count includes its share of the bonds, so a formally empty shell has one too.", "Energies are from the Fermi level, and states are counted down to −12 eV, or −17 for Al 3p. A shell may have gaps between its marks, so its centre is a mean and needn't be a level. Weight in a distant band can pull a mark far out, and the centre too.", "Densities of states are of both spins, and are converged to about 5%, except beside narrow peaks and in dips. Those at the Fermi level are averaged over about 0.1 eV, so beside a steep edge they take in its tail.", "The empty d shell of Ca is projected on for the shares, and not for the counts.", "The d shell of Ca is wide enough to take in part of the neighbours' states, so its weight at the Fermi level can be too high."], "caution": "Some of these results are doubtful; see the notes after them.", "values": {"filled_shells": {"Ag 4d": {"electrons_per_atom": 9.9, "centre_eV": -5.05, "lower_mark_eV": -6.1, "upper_mark_eV": -3.9}, "Al 3p": {"electrons_per_atom": 2.8, "centre_eV": -2.75, "lower_mark_eV": -6.0, "upper_mark_eV": -0.3}}, "states_at_the_fermi_level_per_eV_per_atom": 0.37, "mean_states_per_eV_per_atom_in_ranges_from_the_fermi_level": {"−1.5 to 0 eV": 0.35, "−0.3 to 0 eV": 0.38, "0 to 0.3 eV": 0.37, "0 to 1.5 eV": 0.41}, "shares_at_the_fermi_level_percent": {"Al 3p": 29, "Ca 3d": 22, "Ag 4d": 8, "the rest": 41}, "states_at_the_fermi_level_per_eV_per_atom_of_its_element": {"Ca 3d": 0.37, "Ag 4d": 0.043, "Al 3p": 0.75}}, "structure": {"cell": {"a": 4.526, "b": 9.977, "c": 13.025}, "sites": [["Ca", "2a", 0, 0, 0], ["Ca", "4i", 0, 0, 0.3044], ["Ag", "2d", 0.5, 0, 0.5], ["Ag", "8l", 0, 0.2789, 0.1208], ["Ag", "8l", 0, 0.3616, 0.3297], ["Al", "4h", 0, 0.21, 0.5]], "relaxed_in": "r²SCAN", "starting_structure": "a calculated one from the Alexandria database"}, "ground_state": {"method": "r²SCAN", "program": "our DFT code", "energy_above_hull_meV_per_atom": 59, "magnetic_order": "none"}, "notes_on_the_results": {"notes": ["Within 1.5 eV of the Fermi level the density of states, per eV and atom and averaged over about 0.1 eV, is highest (0.47) at +0.75 eV. Within 1.5 eV of the Fermi level it is lowest (0.29) at the lower end of that range.", "The rest of the states lies in shells that aren't named, such as most elements' outer s, or in no orbital, as between the atoms. At the Fermi level it is so large that the named shells are a poor description. Most metals' empty p shells aren't projected on, so their neighbours' counts and shares take in part of that weight."]}, "run_times": {"this_property": ["Our DFT code, r²SCAN single point with density of states, 2 runs (14 atoms, 9×9×9 k-mesh, 16×16×16 k-mesh for the density of states): 2.7 to 3.7 min each on 16 vCPUs (Intel Xeon).", "Of these, the runs added for the analysis of the shells (methods run: r²SCAN) used 43 vCPU-minutes.", "Of these, the runs added for the analysis of the Fermi level (methods run: r²SCAN) used 59 vCPU-minutes.", "A calculation may also rest on runs that weren't added for it."]}}